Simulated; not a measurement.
{"formula": "Ca2Rh3IrGe4", "space_group": "P-4m2", "property": "band gap", "method": {"name": "HSE06, without phonons or spin–orbit coupling", "program": "dft", "known_error": "In our tests HSE06 closed several narrow gaps, of up to 0.3 eV, and an optical one of 0.75 eV. A zero can also be false where the real crystal has a lower symmetry."}, "values": {"band_gap_eV": 0.0, "band_gap_with_spin_orbit_eV": null}, "structure": {"cell": {"a": 4.146, "c": 10.407}, "sites": [["Ca", "2g", 0, 0.5, 0.2507], ["Rh", "1a", 0, 0, 0], ["Rh", "1b", 0.5, 0.5, 0], ["Rh", "1c", 0.5, 0.5, 0.5], ["Ir", "1d", 0, 0, 0.5], ["Ge", "2g", 0, 0.5, 0.6242], ["Ge", "2g", 0, 0.5, 0.877]], "relaxed_in": "r²SCAN", "starting_structure": "a guess, made by putting other elements into another crystal's structure, and relaxing or resizing it with learned potentials"}, "ground_state": {"method": "r²SCAN", "program": "dft", "energy_above_hull_meV_per_atom": 0, "band_gap_eV": 0.0, "band_gap_with_spin_orbit_eV": 0.0, "magnetic_order": "none"}, "notes_on_the_results": {"notes": ["HSE06 with spin–orbit coupling wasn't run, since so plain a metal would have no gap with it either."]}, "run_times": {"this_property": ["HSE06 single point with band energies (10 atoms, 147 k-points, bands at 8 k-points): 45 s on 16 vCPUs (AMD EPYC)."]}}